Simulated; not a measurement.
{"formula": "ZrZnInGa", "space_group": "Pmmm", "property": "optical response and colour of a metal", "method": {"name": "r²SCAN", "program": "dft", "known_error": "In our tests on 21 metals, its reflectance near 633 nm missed the measured one by 4 percentage points in the median, but by 19 to 28 in copper, TiN and AuAl₂, and in an earlier test by 38 in VN."}, "notes": ["The spectrum is that of independent particles, without local fields or spin–orbit coupling. The free electrons' damping isn't calculated, but taken as 0.1 eV. The transitions between bands are smeared by 0.1 eV, and their lifetimes, which would smooth peaks and dips, are left out.", "A reflectance is a flat surface's at normal incidence, and the colour is that of its mirror reflection in daylight. They and ε are means over polarisations. The film is free-standing and has that mean ε, and the sunlight is AM1.5G. The sphere is far smaller than the wavelength, and a value for a range is a mean over photon energy.", "The lowest plasmon is taken as the first energy at which ε₁ rises through zero with an ε₂ under 2, or under 5 if that zero is sharp. The strongest peak of energy loss can lie far higher. Over 8 eV ε₁ often grazes zero, so the plasmon can be many eV wide, and another zero could have counted. Its energy hasn't been tested against measurement."], "values": {"unscreened_plasma_energy_of_free_electrons_eV": 5.72, "least_unscreened_plasma_energy_over_polarisations_eV": 5.5, "polarisation_of_plasmon_and_onset": "none, as they are those of the mean ε", "lowest_plasmon_eV": 14.16, "interband_onset_eV": null, "reflectance_percent": {"450 nm": 60, "550 nm": 59, "633 nm": 56, "650 nm": 54}, "permittivity_at_633_nm": {"ε1": 17, "ε2": 30}, "interband_ε2": {"0.5 eV": 6.8, "0.75 eV": 11, "1 eV": 12, "1.25 eV": 12, "1.5 eV": 13, "2 eV": 31, "3 eV": 18, "5 eV": 13}, "colour_CIELAB": {"L*": 81, "a*": -1, "b*": -1, "C*": 2}, "sunlight_absorbed_by_an_opaque_piece_percent": 44, "daylight_through_a_10_nm_film_percent": 13, "width_of_hyperbolic_range_eV": 0.0, "absorption_of_a_small_sphere_in_water_um2_per_um3": {"400 to 700 nm": 10, "700 to 1350 nm": 6.3}, "mean_interband_ε2_from_800_to_2500_nm": 12}, "structure": {"cell": {"a": 4.099, "b": 4.158, "c": 4.287}, "sites": [["Zr", "1a", 0, 0, 0], ["Zn", "1d", 0.5, 0, 0.5], ["In", "1g", 0, 0.5, 0.5], ["Ga", "1f", 0.5, 0.5, 0]], "relaxed_in": "r²SCAN", "starting_structure": "a calculated one from the Alexandria database"}, "ground_state": {"method": "r²SCAN", "program": "dft", "energy_above_hull_meV_per_atom": 38, "magnetic_order": "none"}, "notes_on_the_results": {"notes": ["The free electrons' plasma energy is 5.72 eV (5.9 along a, 5.7 along b and 5.5 along c). The mean ε₁ first rises through zero at 1.17 eV, but with an ε₂ of 15 that is too damped to count as a plasmon. The lowest zero that is sharp, or has little loss, is the plasmon at 14.16 eV.", "Up to 8 eV, the mean ε₂ of the transitions between bands has a local peak of 32 at 2.2 eV. It is already over 1 at 0.3 eV, the lowest energy that is looked at, so no onset is given. A clear window, in which it stays under 1 just above the plasmon, is looked for only where the plasmon lies under 5 eV.", "Between 0.5 and 5 eV, a small sphere of it in water absorbs with its most prominent peak at 1.16 eV, where its cross-section for each volume is 7.9 μm² per μm³ and ε is −4.3 + 14i for the polarisation that absorbs most. By 5 eV that cross-section has risen further, to 42. The sphere's plasmon needs ε₁ near −3.5 and a small ε₂.", "From 3.65 eV to 4.55 eV, ε₁ is negative for one polarisation and positive for another, and that is the widest of several such stretches. But to count as hyperbolic it has to be larger in size than ε₂ in both, and no such range is 0.05 eV wide. Within that stretch it comes nearest at 4.02 eV, where ε is 2.5 + 12i along a, 0.22 + 13i along b and −2.4 + 11i along c."]}, "run_times": {"this_property": ["r²SCAN single point with independent-particle optics (4 atoms, 810 k-points, 405-point k-mesh for the optics, 54 bands, k·p interpolation between the k-points): 40 s on 4 vCPUs (AMD EPYC)."]}}